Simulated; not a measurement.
{"formula": "LiCo8O16", "space_group": "P1", "property": "Bader charges", "method": {"name": "r²SCAN+U (U = 2.3 eV on Co), with Bader's analysis of the density", "program": "our DFT code", "known_error": "In our tests on over 100 crystals, our DFT code's and VASP's mean charges of an element differed by 0.01 e in the median, and by about 0.3 e at most, in perchlorates, where our DFT code's match a calculation with all the electrons."}, "notes": ["Sites are numbered by element in the order of the structure's list, and are given only where an element's atoms differ by 0.05 e or more.", "A Bader charge is not an oxidation state: in a salt it's usually smaller, and in an alloy it also counts how the atoms share the space.", "Our own script averages the atoms' charges, and gives any maximum of the density on a bond between two like atoms of a non-metal or metalloid to those atoms.", "The remaining notes are on the crystal's structure and ground state.", "In our tests on oxides, the gap in r²SCAN with a U missed measured ones by 0.5 eV on average, and was about as often too wide as too narrow.", "r²SCAN+U can choose the wrong magnetic order, or give one to a crystal that really has none.", "With a U, an order of the d orbitals can distort a crystal far more than it really does."], "caution": "The crystal's structure or ground state is in some doubt; see the notes after the results.", "structure": {"cell": {"a": 6.363, "b": 6.436, "c": 7.418, "alpha": 75.52, "beta": 65.9, "gamma": 70.79}, "sites": [["Li", "1a", 0, 0, 0], ["Co", "1a", 0.0646, 0.4488, 0.8149], ["Co", "1a", 0.1833, 0.3186, 0.4426], ["Co", "1a", 0.3139, 0.1969, 0.0652], ["Co", "1a", 0.441, 0.0723, 0.6896], ["Co", "1a", 0.5527, 0.9383, 0.3209], ["Co", "1a", 0.6794, 0.8142, 0.9456], ["Co", "1a", 0.8097, 0.6935, 0.5696], ["Co", "1a", 0.9265, 0.5634, 0.1974], ["O", "1a", 0.1192, 0.1896, 0.7121], ["O", "1a", 0.1273, 0.5754, 0.5511], ["O", "1a", 0.2396, 0.0646, 0.3318], ["O", "1a", 0.2471, 0.4493, 0.1798], ["O", "1a", 0.359, 0.945, 0.9565], ["O", "1a", 0.3807, 0.3278, 0.8004], ["O", "1a", 0.4925, 0.8142, 0.5867], ["O", "1a", 0.4997, 0.1973, 0.424], ["O", "1a", 0.6145, 0.6818, 0.2145], ["O", "1a", 0.6282, 0.0704, 0.0556], ["O", "1a", 0.7486, 0.5592, 0.8307], ["O", "1a", 0.7504, 0.9479, 0.6769], ["O", "1a", 0.8674, 0.4364, 0.4619], ["O", "1a", 0.873, 0.8231, 0.298], ["O", "1a", 0.9967, 0.3068, 0.079], ["O", "1a", 0.9977, 0.7015, 0.9346]], "relaxed_in": "r²SCAN+U (U = 2.3 eV on Co)", "starting_structure": "a calculated one from the Materials Project"}, "values": {"mean_charges_e": {"Li": 0.92, "Co": 1.66, "O": -0.89}, "charges_of_unlike_sites_e": {"Co1": 1.68, "Co2": 1.69, "Co3": 1.68, "Co4": 1.68, "Co5": 1.68, "Co6": 1.52, "Co7": 1.69, "Co8": 1.68, "O1": -0.94, "O2": -0.84, "O3": -0.85, "O4": -0.85, "O5": -0.96, "O6": -0.85, "O7": -0.85, "O8": -0.86, "O9": -0.85, "O10": -0.96, "O11": -0.85, "O12": -0.86, "O13": -0.85, "O14": -0.93, "O15": -0.94, "O16": -0.96}, "mean_basin_volumes_Å3": {"Li": 3.2, "Co": 6.8, "O": 12.6}}, "ground_state": {"method": "r²SCAN+U", "program": "our DFT code", "energy_above_hull_meV_per_atom": 149, "magnetic_order": "ferrimagnetic", "kind_of_order_is_decided_in_this_method": false}, "notes_on_the_results": {"notes": ["The remaining notes are on the crystal's structure and ground state.", "The crystal's relaxation began in space group P-1 with 25 atoms in the primitive cell, and didn't keep that symmetry.", "The magnetic order is undecided, since the lowest states are too close to rank with confidence."]}, "run_times": {"this_property": ["Our DFT code, r²SCAN+U single point with Bader charges (25 atoms, 180 k-points, spin-polarised): 5.6 min on 16 vCPUs (Intel Xeon)."]}}